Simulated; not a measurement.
{"material": "HfO2 with Ce on 6.25% of the cation sites, with the dopants in quasi-random arrangement 2, stress-free", "series": ["HfO2 with 2 Ce on cation sites, in a cell of 32 formula units, stress-free: the dopants' arrangement changes", "HfO2 with 2 X on cation sites, in a cell of 32 formula units, with the dopants in quasi-random arrangement 2, stress-free: the element X changes", "HfO2 with n Ce on cation sites, in a cell of 32 formula units, with the dopants in quasi-random arrangement 2, stress-free: the number n changes"], "method": "Plane-wave PAW DFT in our DFT code, with static nuclei, in a neutral periodic cell of 32 formula units, Hf30Ce2O64. Structures were searched with the learned potential PET-MAD, which also proposed the steps, and relaxed on r²SCAN+rVV10's forces at the k-point (¼, ¼, ¼). Values in r²SCAN, PBEsol and LDA are each relaxed again in that functional, on its own lattice, and HSE06's are single points on the r²SCAN+rVV10 structures. Energies, gaps and charges are taken on four k-points that include Γ, after a search for lower electronic states, which also tries spin in the main method, and in the others if the gap is narrow. A gap is between the last filled and the first empty level there, a defect's included. The smooth cutoff is centred at 570 eV, or 510 eV in HSE06. The cell's edges are free and its angles held. The polar phase's long axis is a, its polar and spacer layers alternate along b, and its polar axis is c. Space groups are those of the pure oxides. The starting state was tested for a plateau by relaxing its atoms further, towards 0.001 eV/Å, and then its cell if they moved, and any fall of over 0.5 meV per formula unit was kept. The reversed states and any minimum on a route weren't tested so. The cations are in one fixed quasi-random arrangement. Coordinations are Hoppe's effective ones, with their weighted bond lengths. The dopants' and vacancies' sites aren't searched again in the reversed state, so it can differ in energy. Uniform reversal is a climbing elastic band on which the rows of anions along c are held in step, as is the ions' net shift along a and b. The atoms are otherwise free. A barrier is its top over the starting state. That top wasn't tested for a second unstable direction, so a lower way may lie beside it. The polarisation is half the charge that a reversal moves along c, by Berry phases. Those phases, and the images' and the reversed state's energies, are at (¼, ¼, ¼). The steepest slope is the field along c at which the band's own path would run downhill throughout. Nothing is relaxed in a field, so it only estimates the intrinsic coercive field. Real films switch by nuclei and moving walls, at lower fields. The free path holds no atoms, and its barrier depends on the cell's size. It was searched with PET-MAD, on which its way between the saddles rests. The other methods have only the saddle that is highest in the main one.", "known_errors": ["The checks against measurements give mean differences, for r²SCAN+rVV10 unless another method is named. Our marks were set beforehand. A value's is in brackets, and changes between compositions or stresses have to be within 50% of their size, with 80% going the right way.", "The polarisation by the tetragonal route, against spontaneous ones inferred from Y-doped HfO2 films: 12% off on 3 values (mark 20%). This met our marks.", "That polarisation, against √3 times the remanent one of (111) HfO2 films with Ce, Y or Zr: 2.1 times as large on 5 values (mark 20%); the changes are 46% off; 2 of 2 go the right way. This missed our marks. A remanent value counts only the part of a film that is polar and switches.", "The steepest slope of a uniform reversal's energy against its polarisation, on the route where it's least, against the coercive fields along c of (111) HfO2 films with Ce, Y or Zr: 7.7 times as large on 5 values (mark 50%). This missed our marks. Films switch by nuclei and moving walls.", "Barriers have no measured values. Other dopants weren't checked, nor the effects of vacancies or strain.", "VASP's r²SCAN+rVV10 differs by 4% on 22 barriers (of 74 meV per formula unit on average).", "In undoped crystals, on 24 barriers (of 106 meV per formula unit on average), the differences from the RPA are 5% for r²SCAN+rVV10, 7% for r²SCAN, 5% for PBEsol, 9% for LDA and 12% for HSE06.", "The free path is searched twice, the second time harder, and the lower sound one is kept. ", "Our DFT code warns that the Berry phases' mesh is coarse, but 2×2×4 k-points changed 15 polarisations by 0.3% at most.", "Another quasi-random arrangement of the dopants changed 48 uniform barriers by 11% on average, and 37 meV per formula unit at most."], "starting_state": {"r²SCAN+rVV10": {"a_b_c_A": [5.252, 5.046, 5.072], "volume_per_cation_site_A3": 33.6, "by_element": {"Ce": {"coordination": 6.7, "bond_A": 2.26, "bader_charge_e": 2.41}, "Hf": {"coordination": 6.8, "bond_A": 2.134, "bader_charge_e": 2.73}, "O": {"coordination": 3.4, "bond_A": 2.138, "bader_charge_e": -1.36}}, "mean_anion_shifts_from_fluorite_A": {"tetragonal_along_a": 0.348, "polar_along_c": 0.28, "antipolar_along_c": 0.282}}, "gap_eV": {"r²SCAN+rVV10": 2.36, "HSE06": 3.96}}, "uniform_reversal": {"by the tetragonal structure": {"motion": "The threefold oxygens go back through their fluorite sites, and the same layers end polar.", "barrier_meV_per_formula_unit": {"r²SCAN+rVV10": 74.3, "r²SCAN": 74.3, "PBEsol": 67.5, "LDA": 64.7, "HSE06": 69.2}, "polarisation_uC_per_cm2": {"r²SCAN+rVV10": 51.8, "r²SCAN": 49.7, "PBEsol": 51.8, "LDA": 54.1}, "steepest_slope_as_a_field_there_and_back_MV_per_cm": {"r²SCAN+rVV10": [17.4, 17.4], "r²SCAN": [17.3, 17.2], "PBEsol": [16.1, 16.0], "LDA": [16.8, 16.7]}, "reversed_state's_energy_meV_per_formula_unit": {"r²SCAN+rVV10": -0.1, "r²SCAN": -0.1, "PBEsol": -0.1, "LDA": -0.1}, "r²SCAN+rVV10": {"tetragonal_minimum": "yes", "anions'_mean_travel_against_the_cations_A": 0.56, "effective_charge_of_an_anion_over_that_travel_e": -1.94, "images": {"charge_switched_uC_per_cm2": [0.0, 6.9, 13.5, 20.4, 28.0, 35.0, 51.9, 68.6, 75.6, 83.1, 90.1, 96.6, 103.5], "energy_meV_per_formula_unit": [0.0, 8.6, 29.6, 54.0, 70.6, 74.3, 70.5, 74.3, 70.5, 54.0, 29.6, 8.5, -0.1], "largest_force_left_eV_per_A": 0.03}}, "top": {"r²SCAN+rVV10": {"a_b_c_A": [5.214, 5.073, 5.077], "volume_per_cation_site_A3": 33.57, "by_element": {"Ce": {"coordination": 7.2, "bond_A": 2.276, "bader_charge_e": 2.41}, "Hf": {"coordination": 6.4, "bond_A": 2.132, "bader_charge_e": 2.74}, "O": {"bond_A": 2.139, "bader_charge_e": -1.36}}, "mean_anion_shifts_from_fluorite_A": {"tetragonal_along_a": 0.278, "polar_along_c": -0.082, "antipolar_along_c": -0.05}}, "gap_eV": {"r²SCAN+rVV10": 2.65, "HSE06": 4.19}}}, "with the layers changing roles": {"motion": "The spacer layers turn polar as the polar ones turn into spacers. Halfway is the Pbcn structure, or the tetragonal one where the antipolar shift vanishes.", "barrier_meV_per_formula_unit": {"r²SCAN+rVV10": 89.0, "r²SCAN": 62.0, "PBEsol": 86.4, "LDA": 130.1, "HSE06": 48.3}, "HSE06_along_the_band": {"about": "The r²SCAN+rVV10 top is image 8, where the start is 0. HSE06 was run on each inner image whose r²SCAN+rVV10 energy over the start is positive and exceeds 80% of HSE06's at that top, and its highest counts as its top. Its own path wasn't relaxed.", "energy_by_image_meV_per_formula_unit": {"2": 31.0, "3": 44.8, "4": 40.4, "5": 19.0, "6": 2.4, "7": 19.8, "8": 44.7, "9": 48.3, "10": 34.9}}, "another_way": "In r²SCAN+rVV10 this band keeps an antipolar shift halfway, as the Pbcn structure does. A second band to the same state, begun by the tetragonal structure, has a barrier of 75.0 meV per formula unit. So this route's other values aren't for the lowest way to that state.", "polarisation_uC_per_cm2": {"r²SCAN+rVV10": 52.0, "r²SCAN": 49.9, "PBEsol": 52.0, "LDA": 54.4}, "steepest_slope_as_a_field_there_and_back_MV_per_cm": {"r²SCAN+rVV10": [16.4, 16.0], "r²SCAN": [14.8, 13.2], "PBEsol": [16.0, 15.4], "LDA": [20.9, 20.4]}, "reversed_state's_energy_meV_per_formula_unit": {"r²SCAN+rVV10": 5.1, "r²SCAN": 5.0, "PBEsol": 4.6, "LDA": 5.0}, "antipolar_shift_near_halfway_A": {"r²SCAN+rVV10": 0.39, "r²SCAN": 0.4, "PBEsol": 0.39, "LDA": 0.37}, "r²SCAN+rVV10": {"anions'_mean_travel_against_the_cations_A": 0.563, "effective_charge_of_an_anion_over_that_travel_e": -1.94, "images": {"charge_switched_uC_per_cm2": [0.0, 10.0, 20.8, 30.5, 38.5, 46.6, 51.7, 56.9, 65.8, 73.1, 82.6, 93.6, 104.0], "energy_meV_per_formula_unit": [0.0, 15.6, 51.5, 77.8, 85.6, 78.3, 71.5, 79.3, 89.1, 81.9, 56.3, 20.5, 5.1], "largest_force_left_eV_per_A": 0.04}}, "top": {"r²SCAN+rVV10": {"a_b_c_A": [5.524, 5.021, 5.143], "volume_per_cation_site_A3": 35.67, "by_element": {"Ce": {"coordination": 6.1, "bond_A": 2.235, "bader_charge_e": 2.42}, "Hf": {"coordination": 5.8, "bond_A": 2.088, "bader_charge_e": 2.74}, "O": {"coordination": 2.9, "bond_A": 2.094, "bader_charge_e": -1.36}}, "mean_anion_shifts_from_fluorite_A": {"tetragonal_along_a": 0.476, "polar_along_c": -0.087, "antipolar_along_c": 0.31}}, "gap_eV": {"r²SCAN+rVV10": 2.57, "HSE06": 4.22}}}, "across the cation planes": {"motion": "The threefold oxygens go on through a plane of cations, by the Pbcm structure. That moves charge the opposite way to the other two routes.", "barrier_meV_per_formula_unit": {"r²SCAN+rVV10": 164.0, "r²SCAN": 177.4, "PBEsol": 166.8, "LDA": 163.7, "HSE06": 194.9}, "polarisation_uC_per_cm2": {"r²SCAN+rVV10": 69.1, "r²SCAN": 70.6, "PBEsol": 69.2, "LDA": 69.0}, "steepest_slope_as_a_field_there_and_back_MV_per_cm": {"r²SCAN+rVV10": [16.5, 16.5], "r²SCAN": [17.4, 17.4], "PBEsol": [17.0, 17.0], "LDA": [17.3, 17.2]}, "reversed_state's_energy_meV_per_formula_unit": {"r²SCAN+rVV10": 0.0, "r²SCAN": 0.0, "PBEsol": 0.0, "LDA": 0.0}, "r²SCAN+rVV10": {"anions'_mean_travel_against_the_cations_A": 0.708, "effective_charge_of_an_anion_over_that_travel_e": -2.05, "images": {"charge_switched_uC_per_cm2": [0.0, 8.0, 18.9, 33.7, 50.8, 69.1, 87.4, 104.5, 119.3, 130.3, 138.3], "energy_meV_per_formula_unit": [0.0, 10.2, 42.4, 93.6, 143.2, 163.8, 143.2, 93.6, 42.4, 10.2, 0.0], "largest_force_left_eV_per_A": 0.04}}, "top": {"r²SCAN+rVV10": {"a_b_c_A": [5.284, 5.001, 4.965], "volume_per_cation_site_A3": 32.8, "by_element": {"Ce": {"coordination": 6.6, "bond_A": 2.266, "bader_charge_e": 2.4}, "Hf": {"coordination": 6.1, "bond_A": 2.114, "bader_charge_e": 2.72}, "O": {"coordination": 3.0, "bond_A": 2.107, "bader_charge_e": -1.35}}, "mean_anion_shifts_from_fluorite_A": {"tetragonal_along_a": 0.37, "polar_along_c": 0.621, "antipolar_along_c": 0.621}}, "gap_eV": {"r²SCAN+rVV10": 2.35, "HSE06": 3.9}}}}, "easiest_uniform_route": {"r²SCAN+rVV10": "by the tetragonal structure or with the layers changing roles (within 2 meV)", "r²SCAN": "with the layers changing roles", "note": "r²SCAN+rVV10 counts the second band with the layers changing roles. The other methods have only the first bands."}, "lowest_free_path_found": {"search": "PET-MAD relaxed 14 paths, towards 3 reversed states. The one that was kept, by its r²SCAN+rVV10 top, began as the route across the cation planes, taken by single rows of oxygen. It has 5 high summits in PET-MAD, of which r²SCAN+rVV10 refined 2. No path began from the second, lower band with the layers changing roles, which might have led to a lower one.", "barrier_meV_per_formula_unit": {"r²SCAN+rVV10": 53.9, "r²SCAN": 58.5, "PBEsol": 53.5, "LDA": 52.4}, "PET-MAD": {"deepest_well_on_the_way_under_both_polar_states_meV_per_formula_unit": 10}, "r²SCAN+rVV10": {"barrier_eV_per_cell": 1.72, "barrier_over_the_lowest_uniform_one": 0.73, "rows_of_oxygen_at_the_top": {"under a fifth of the way": 0, "on their way": 2, "over four fifths of the way": 6}}, "top": {"r²SCAN+rVV10": {"a_b_c_A": [5.245, 5.021, 5.064], "volume_per_cation_site_A3": 33.34, "by_element": {"Ce": {"coordination": 6.7, "bond_A": 2.267, "bader_charge_e": 2.41}, "Hf": {"coordination": 6.7, "bond_A": 2.133, "bader_charge_e": 2.73}, "O": {"coordination": 3.4, "bond_A": 2.135, "bader_charge_e": -1.35}}, "mean_anion_shifts_from_fluorite_A": {"tetragonal_along_a": 0.317, "polar_along_c": 0.854, "antipolar_along_c": 0.847}}, "gap_eV": {"r²SCAN+rVV10": 2.29, "HSE06": 3.88}}}, "changes": {"from": "HfO2 with Ce on 6.25% of the cation sites, stress-free", "the barrier to uniform reversal by the tetragonal structure, in meV per formula unit": {"r²SCAN+rVV10": 2.0, "r²SCAN": 2.2, "PBEsol": 1.8, "LDA": 1.4, "HSE06": 1.8, "methods_agree_on_the_sign": "too close to tell"}, "the barrier to uniform reversal with the layers changing roles, in meV per formula unit": {"r²SCAN+rVV10": 4.8, "r²SCAN": 4.8, "PBEsol": 4.2, "LDA": 4.1, "HSE06": 4.1, "methods_agree_on_the_sign": "yes"}, "the barrier to uniform reversal across the cation planes, in meV per formula unit": {"r²SCAN+rVV10": 0.1, "r²SCAN": 0.1, "PBEsol": 2.6, "LDA": 4.7, "HSE06": 0.7, "methods_agree_on_the_sign": "too close to tell"}, "the barrier on the lowest free path found, in meV per formula unit": {"r²SCAN+rVV10": -3.0, "LDA": -3.3, "methods_agree_on_the_sign": "yes"}, "the polarisation that reverses by the tetragonal structure, in μC/cm²": {"r²SCAN+rVV10": 0.1, "r²SCAN": 0.0, "PBEsol": 0.0, "LDA": 0.0, "methods_agree_on_the_sign": "too close to tell"}, "the polarisation that reverses across the cation planes, in μC/cm²": {"r²SCAN+rVV10": -0.1, "r²SCAN": 0.0, "PBEsol": -0.1, "LDA": 0.0, "methods_agree_on_the_sign": "too close to tell"}}, "r²SCAN+rVV10_structure_at_the_top_by_the_tetragonal_structure": {"cell_A": [[10.427, 0.0, 0.0], [0.0, 10.146, 0.0], [0.0, 0.0, 10.153]], "fractional_positions": {"Ce": "0.9978 0.9966 0.0168; 0.0011 0.2521 0.2719", "Hf": "0.9955 0.0010 0.5244; 0.0020 0.2520 0.7705; 0.9966 0.5037 0.0213; 0.9985 0.5037 0.5261; 0.0028 0.7480 0.2748; 0.0058 0.7441 0.7713; 0.2548 0.0009 0.2757; 0.2557 0.0046 0.7742; 0.2501 0.2526 0.0209; 0.2467 0.2473 0.5245; 0.2561 0.5031 0.2728; 0.2568 0.5022 0.7741; 0.2492 0.7495 0.0258; 0.2457 0.7492 0.5245; 0.4960 0.0013 0.0256; 0.4960 0.0028 0.5243; 0.5037 0.2476 0.2743; 0.5053 0.2484 0.7747; 0.4976 0.5006 0.0259; 0.4947 0.5011 0.5243; 0.5040 0.7497 0.2751; 0.5023 0.7490 0.7760; 0.7525 0.9994 0.2743; 0.7503 0.9992 0.7701; 0.7430 0.2452 0.0253; 0.7458 0.2511 0.5250; 0.7538 0.5034 0.2756; 0.7527 0.4997 0.7754; 0.7433 0.7460 0.0216; 0.7431 0.7471 0.5249", "O": "0.1533 0.1224 0.1452; 0.1088 0.1147 0.4009; 0.1504 0.1183 0.6451; 0.1090 0.1284 0.8892; 0.1038 0.3738 0.1281; 0.1582 0.3734 0.3907; 0.0934 0.3654 0.6330; 0.1583 0.3697 0.8819; 0.1522 0.6203 0.1457; 0.0992 0.6204 0.3970; 0.1492 0.6185 0.6467; 0.1020 0.6216 0.8961; 0.1038 0.8622 0.1429; 0.1588 0.8649 0.3873; 0.0908 0.8636 0.6350; 0.1545 0.8680 0.8857; 0.3984 0.1318 0.1449; 0.3533 0.1323 0.3956; 0.3991 0.1315 0.6462; 0.3546 0.1305 0.8955; 0.3480 0.3851 0.1365; 0.4070 0.3848 0.3852; 0.3443 0.3841 0.6359; 0.4068 0.3824 0.8874; 0.4008 0.6317 0.1458; 0.3505 0.6324 0.3958; 0.3994 0.6316 0.6458; 0.3519 0.6303 0.8963; 0.3472 0.8844 0.1366; 0.4072 0.8854 0.3856; 0.3419 0.8850 0.6353; 0.4034 0.8827 0.8870; 0.6432 0.1160 0.1457; 0.6006 0.1175 0.3950; 0.6479 0.1214 0.6454; 0.6011 0.1197 0.8962; 0.5949 0.3632 0.1338; 0.6551 0.3644 0.3837; 0.5939 0.3674 0.6354; 0.6559 0.3660 0.8855; 0.6492 0.6167 0.1444; 0.6001 0.6175 0.3952; 0.6486 0.6191 0.6469; 0.6003 0.6197 0.8960; 0.5941 0.8646 0.1363; 0.6555 0.8644 0.3868; 0.5920 0.8684 0.6387; 0.6518 0.8677 0.8877; 0.8812 0.1266 0.1450; 0.8472 0.1276 0.4010; 0.9003 0.1308 0.6450; 0.8481 0.1316 0.8895; 0.8442 0.3823 0.1370; 0.8962 0.3923 0.3963; 0.8448 0.3807 0.6424; 0.9074 0.3825 0.8878; 0.9014 0.6260 0.1475; 0.8490 0.6383 0.3933; 0.8978 0.6310 0.6452; 0.8506 0.6255 0.8979; 0.8422 0.8721 0.1400; 0.9105 0.8902 0.3791; 0.8392 0.8880 0.6261; 0.8948 0.8732 0.8740"}}, "run_times": ["tighter r²SCAN+rVV10 relaxations of the phases in our DFT code, 5 runs (96 atoms): 51 to 173 s each on 8 vCPUs (AMD EPYC, Intel Xeon).", "one route's r²SCAN+rVV10 relaxations and elastic bands in our DFT code, with starts and steps from PET-MAD, 3 runs (96 atoms): 380 to 839 s each on 16 vCPUs (AMD EPYC).", "a search for paths with PET-MAD, and its r²SCAN+rVV10 saddles in our DFT code, 2 runs (96 atoms): 976 to 3,162 s each on 16 vCPUs (AMD EPYC, Intel Xeon).", "r²SCAN+rVV10 single points in our DFT code, with a search for lower electronic states and Bader charges (96 atoms): 1,752 s on 8 vCPUs (AMD EPYC).", "the phases, bands and saddle relaxed again in r²SCAN, in our DFT code, with steps from PET-MAD (96 atoms): 2,111 s on 8 vCPUs (Intel Xeon).", "tighter r²SCAN relaxations of the phases in our DFT code (96 atoms): 747 s on 8 vCPUs (Intel Xeon).", "r²SCAN single points in our DFT code, with a search for lower electronic states (96 atoms): 3,562 s on 8 vCPUs (Intel Xeon).", "the phases, bands and saddle relaxed again in PBEsol, in our DFT code, with steps from PET-MAD (96 atoms): 7,740 s on 8 vCPUs (Intel Xeon).", "tighter PBEsol relaxations of the phases in our DFT code (96 atoms): 918 s on 8 vCPUs (Intel Xeon).", "PBEsol single points in our DFT code, with a search for lower electronic states (96 atoms): 1,457 s on 8 vCPUs (Intel Xeon).", "the phases, bands and saddle relaxed again in LDA, in our DFT code, with steps from PET-MAD (96 atoms): 1,860 s on 8 vCPUs (Intel Xeon).", "tighter LDA relaxations of the phases in our DFT code (96 atoms): 178 s on 8 vCPUs (AMD EPYC).", "LDA single points in our DFT code, with a search for lower electronic states (96 atoms): 593 s on 8 vCPUs (AMD EPYC).", "HSE06 single points in our DFT code, with a search for lower electronic states (96 atoms): 4,860 s on 16 vCPUs (AMD EPYC).", "r²SCAN+rVV10 single points in our DFT code, with a search for lower electronic states and Berry phases (96 atoms): 1,253 s on 16 vCPUs (AMD EPYC).", "r²SCAN single points in our DFT code, with a search for lower electronic states and Berry phases (96 atoms): 3,381 s on 8 vCPUs (Intel Xeon).", "PBEsol single points in our DFT code, with a search for lower electronic states and Berry phases (96 atoms): 3,162 s on 8 vCPUs (Intel Xeon).", "LDA single points in our DFT code, with a search for lower electronic states and Berry phases (96 atoms): 1,794 s on 8 vCPUs (AMD EPYC).", "one route's r²SCAN+rVV10 relaxations and elastic bands in our DFT code, with starts and steps from PET-MAD (96 atoms): 2,408 s on 8 vCPUs (Intel Xeon).", "r²SCAN+rVV10 single points in our DFT code, with a search for lower electronic states (96 atoms): 191 s on 8 vCPUs (AMD EPYC).", "HSE06 single points in our DFT code, with a search for lower electronic states (96 atoms): 119 s on one H100."]}